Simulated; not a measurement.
{"formula": "CsRb5H6", "space_group": "C2/m", "property": "relaxed structure and formation energy", "method": {"name": "r²SCAN+rVV10", "program": "dft"}, "notes": ["A learned potential took the relaxation's first steps, and DFT finished it. No distortion of lower symmetry was looked for, except any that an order of spins or orbitals brings, so the crystal may be unstable against one.", "The hull is built from a list of measured and predicted phases of these elements, in the same method. Most of those were relaxed by a learned potential and then loosely by DFT, which in a few left the potential's cell as it was.", "The formation energy leaves out zero-point energy, which matters with so much hydrogen.", "A label such as Rb1 counts that element's sites, in the structure's order.", "The formation energy is relative to bcc Cs, bcc Rb and H₂ molecules.", "Our list of phases has no other structure of this formula, so none was compared.", "The gap in r²SCAN+rVV10 is typically 20 to 30% too narrow, by our tests."], "structure": {"cell": {"a": 7.363, "b": 12.75, "c": 7.355, "beta": 109.49}, "sites": [["Cs", "2a", 0, 0, 0], ["Rb", "2d", 0, 0.5, 0.5], ["Rb", "4g", 0, 0.3334, 0], ["Rb", "4h", 0, 0.1666, 0.5], ["H", "4i", 0.2588, 0, 0.7433], ["H", "8j", 0.2428, 0.3276, 0.7458]], "relaxed_in": "r²SCAN+rVV10", "before_relaxation": {"source": "a calculated one from the Alexandria database", "space_group": "C2/m", "cell": {"a": 7.425, "b": 12.86, "c": 7.409, "beta": 109.51}, "sites": [["Cs", "2a", 0, 0, 0], ["Rb", "2d", 0, 0.5, 0.5], ["Rb", "4g", 0, 0.3333, 0], ["Rb", "4h", 0, 0.1676, 0.5], ["H", "4i", 0.258, 0, 0.7435], ["H", "8j", 0.2434, 0.3281, 0.7462]]}}, "values": {"formation_energy_eV_per_atom": -0.278, "energy_above_hull_meV_per_atom": 5, "cohesive_energy_eV_per_atom": 1.86, "band_gap_eV": 3.05, "gap_is_direct": true, "least_direct_gap_eV": 3.05, "density_g_per_cm3": 2.89, "volume_Å3_per_atom": 27.12, "magnetic_order": "none", "dimensions_of_bonding": 3, "is_polar": false, "nearest_neighbours_Å": {"Rb–H": 2.91, "Cs–H": 3.09}, "neighbours": {"Cs": "6 H (4 at 3.09 and 2 at 3.10 Å) [CsH₆ octahedron]", "Rb1": "6 H (2 at 2.91 and 4 at 3.02 Å) [RbH₆ octahedron, angles 87 to 93°]", "Rb2": "6 H (4 at 2.99 and 2 at 3.00 Å) [RbH₆ octahedron]", "Rb3": "6 H (2 at 2.92, 2 at 3.01 and 2 at 3.02 Å) [RbH₆ octahedron]", "H1": "5 Rb (1 at 2.91, 2 at 3.00 and 2 at 3.01 Å) and 1 Cs at 3.10 Å", "H2": "5 Rb (1 at 2.92, 2 at 2.99 and 2 at 3.02 Å) and 1 Cs at 3.09 Å"}, "lowest_mixture_of_other_formulas": [{"formula": "RbH", "space_group": "Fm-3m", "share_of_atoms": 0.833, "formation_energy_eV_per_atom": -0.279, "structure_is_from": "the Materials Project"}, {"formula": "CsH", "space_group": "Pm-3m", "share_of_atoms": 0.167, "formation_energy_eV_per_atom": -0.3, "structure_is_from": "the Materials Project"}], "energy_above_that_mixture_meV_per_atom": 5}, "notes_on_the_results": {"notes": ["The CsH in the mixture lies 7 meV per atom below a measured form, which is in space group Fm-3m (COD 9008622).", "The relaxed crystal is itself among the listed phases, one from Alexandria.", "No moments survive from a start with parallel spins.", "The band gap is direct, at Γ. The valence bands are as high at the zone-boundary point k = (0.5, 0.5, −0.5), to within 0.01 eV. Here k is in the reciprocal axes of the conventional cell."], "on_the_method": {"known_error": "On compounds with a large volume per atom in our tests, it missed measured formation enthalpies by 0.06 eV per atom and volumes by 1.7% on average. Its competing phases and elements may have used any of our builds. Put on one zero, their energies agreed within 0.13 meV per atom in nine of ten, but about one magnetic run in fifty ended in another state."}}, "run_times": {"relaxation_and_ground_state": ["The learned potential PET-MAD, first guess at the structure, which DFT may not use (12 atoms): 14 s on 4 vCPUs (AMD EPYC).", "r²SCAN+rVV10 single point (12 atoms, 3×3×3 k-mesh, spin-polarised): 13 s on 4 vCPUs (Intel Xeon).", "r²SCAN+rVV10 single point (12 atoms, 5×5×5 k-mesh): 10 s on 16 vCPUs (Intel Xeon).", "r²SCAN+rVV10 relaxation (12 atoms, 3×3×3 k-mesh, 4 steps): 9 s on 16 vCPUs (Intel Xeon).", "r²SCAN+rVV10 single point with band energies, 2 runs (12 atoms, 3×3×3 k-mesh): 4 s (bands at 83 k-points) and 5 s (bands at 32 k-points) on 16 vCPUs.", "Together these used 9.3 vCPU-minutes."]}}